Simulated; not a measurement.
{"formula": "K2Ag2SnSe4", "space_group": "P2/c", "property": "effective masses", "method": {"name": "r²SCAN+rVV10 without spin–orbit coupling or phonons, as the bare bands' conductivity masses, averaged over each edge's carriers at 300 K", "program": "The DFT code and BoltzTraP2 26.3.1", "known_error": "In our tests against HSE06 with spin–orbit coupling, r²SCAN's mean masses were 8% off for the electrons of 12 semiconductors and 13% off for the holes of nine, which were mostly too light."}, "notes": ["A carrier's mass is the harmonic mean over directions.", "The distance to the next band is the least at one k-point, among the states within 0.1 eV of the edge.", "Spin–orbit coupling on its heavy atoms can change the masses markedly.", "Coordinates of k are in the reciprocal axes of the conventional cell.", "The remaining notes are on the crystal's structure and ground state.", "r²SCAN+rVV10 puts Cu's and Ag's filled d levels too high, so such a compound's gap is typically 0.6 to 1.1 eV too narrow, and can close."], "caution": "Some of these results are doubtful; see the notes after them.", "structure": {"cell": {"a": 7.582, "b": 5.812, "c": 12.249, "beta": 113.65}, "sites": [["K", "2a", 0, 0, 0], ["K", "2e", 0, 0.4759, 0.25], ["Ag", "4g", 0.5019, 0.2495, 0.0298], ["Sn", "2f", 0.5, 0.7489, 0.25], ["Se", "4g", 0.2629, 0.0294, 0.8092], ["Se", "4g", 0.2638, 0.4762, 0.5739]], "relaxed_in": "r²SCAN+rVV10", "starting_structure": "a measured one from the Crystallography Open Database"}, "values": {"electron_mass_mₑ": 0.24, "electron_masses_by_direction_mₑ": {"normal to the bc plane": 0.15, "along c": 0.31, "along b": 0.39}, "electron_density_of_states_mass_mₑ": 0.25, "effective_density_of_conduction_states_at_300_K_per_cm3": 3.1e+18, "conduction_bottom_at": "Γ", "distance_to_the_next_conduction_band_eV": 0.92, "hole_mass_mₑ": 1.3, "hole_masses_by_direction_mₑ": {"normal to the ab plane": 0.99, "along b": 1.5, "along a": 1.8}, "hole_density_of_states_mass_mₑ": 4.5, "effective_density_of_valence_states_at_300_K_per_cm3": 2.4e+20, "valence_top_at": "near k = (0.33, 0.32, −0.41)", "distance_to_the_next_valence_band_eV": 0.0}, "ground_state": {"method": "r²SCAN+rVV10", "program": "dft", "energy_above_hull_meV_per_atom": 0, "magnetic_order": "none"}, "notes_on_the_results": {"notes": ["HSE06 puts the valence top at Γ, so the holes' masses may differ from these.", "With spin–orbit coupling the valence top is at Γ, so the holes' masses may differ from these."]}, "run_times": {"this_property": ["r²SCAN+rVV10 single point with band energies, 6 runs (18 atoms, 18 k-points): from 14 s (bands at 39 k-points) to 66 s (bands at 320 k-points) on 16 vCPUs (AMD EPYC), summing to 4.2 min.", "r²SCAN+rVV10 single point with band energies (18 atoms, 18 k-points, bands at 1 k-point): 14 s on 4 vCPUs (AMD EPYC).", "BoltzTraP2, band interpolation and Boltzmann transport (18 atoms, 7 bands, 749 irreducible k-points): 20 s on 4 vCPUs (AMD EPYC).", "Together these used 69 vCPU-minutes."]}}